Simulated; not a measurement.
{"formula": "V3W2Mo3", "space_group": "Immm", "property": "plasma frequency and Fermi velocity", "method": {"name": "r²SCAN", "program": "The DFT code and BoltzTraP2 26.3.1", "known_error": "In our tests on 28 metals, its plasma frequencies missed the measured ones by 13% in the median and were mostly too high, most of all in the magnets Fe and FeSn, at 1.7 and 2.6 times the measured."}, "notes": ["BoltzTraP2 interpolated the bands from 766 irreducible k-points. The sums over the Fermi surface are at 300 K, without spin–orbit coupling. The plasma frequency is Drude's, unscreened. All electrons are taken to have one mean free path λ, which isn't calculated. Correlations that make electrons heavier are left out."], "caution": "The crystal's structure or ground state is in some doubt; see the notes after the results.", "values": {"plasma_frequency_eV": 6.19, "rms_fermi_velocity_1e5_m_per_s": 6.81, "resistivity_times_mean_free_path_1e-16_ohm_m2": 9.34, "lowest_plasma_frequency_eV": 5.17, "highest_plasma_frequency_eV": 6.8, "resistivity_times_mean_free_path_along_best_axis_1e-16_ohm_m2": 8.12, "resistivity_times_mean_free_path_along_worst_axis_1e-16_ohm_m2": 12.8}, "structure": {"cell": {"a": 4.347, "b": 4.398, "c": 12.354}, "sites": [["V", "2a", 0, 0, 0], ["V", "4j", 0.5, 0, 0.3778], ["W", "4i", 0, 0, 0.2485], ["Mo", "2c", 0.5, 0.5, 0], ["Mo", "4j", 0.5, 0, 0.1247]], "relaxed_in": "r²SCAN", "starting_structure": "a calculated one from the Alexandria database"}, "ground_state": {"method": "r²SCAN", "program": "dft", "energy_above_hull_meV_per_atom": 18, "magnetic_order": "none"}, "notes_on_the_results": {"notes": ["The plasma frequency is 6.80 eV along b, 6.49 along a and 5.17 along c, with a root mean square of 6.19. On their own k-mesh, these sums have 0.47 states per eV and atom at the Fermi level.", "The resistivity times λ is 8.12 × 10⁻¹⁶ Ω m² along b, 8.36 along a and 12.8 along c, with a harmonic mean of 9.34.", "The remaining notes are on the crystal's structure and ground state.", "Another structure of this formula, one from Alexandria in space group Immm too but with its atoms arranged differently, lies 12 meV per atom below the crystal."]}, "run_times": {"this_property": ["r²SCAN single point with band energies (8 atoms, 392 k-points, bands at 112 k-points): 13 s on 4 vCPUs (AMD EPYC).", "r²SCAN single point with band energies, 4 runs (8 atoms, 392 k-points): from 8 s (bands at 320 k-points) to 35 s (bands at 306 k-points) on 16 vCPUs, summing to 80 s.", "BoltzTraP2, band interpolation and Boltzmann transport, 3 runs (8 atoms, 10 bands): from 13 s (112 irreducible k-points) to 16 s (766 irreducible k-points) on 4 vCPUs (AMD EPYC), summing to 44 s.", "Together these used 25 vCPU-minutes."]}}